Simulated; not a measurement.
{"formula": "CsRbSnTe2Se", "space_group": "C2/m", "property": "electric field gradients and quadrupole couplings", "method": {"name": "r²SCAN+rVV10", "program": "dft", "known_error": "In our tests on 74 crystals, 83 quadrupole couplings of various elements lay typically 10% from the measured ones, and within 25% four times in five, though small ones can be far off."}, "notes": ["The gradients are for atoms at rest. Vzz is the tensor's principal value of largest size. A coupling is the size of eQVzz/h, for the isotope's tabulated quadrupole moment Q (Stone, IAEA, INDC(NDS)-0833, 2021). A site's number counts its element's sites in the structure's order.", "Spin–orbit coupling is left out, which can move the gradients at and beside Sn and Te. In our tests it moved some heavy elements' by next to nothing, and Bi's in Bi₂Se₃ by over half.", "The remaining notes are on the crystal's structure and ground state.", "Without spin–orbit coupling, a narrow gap in r²SCAN+rVV10 of a compound of Sb, Te, Hg or Tl can be too wide as well as too narrow."], "caution": "Some of these results are doubtful; see the notes after them.", "structure": {"cell": {"a": 15.038, "b": 7.795, "c": 10.573, "beta": 123.43}, "sites": [["Cs", "4i", 0.1638, 0, 0.7985], ["Rb", "4i", 0.3997, 0, 0.6213], ["Sn", "4i", 0.13, 0, 0.1966], ["Te", "4g", 0, 0.2658, 0], ["Te", "4i", 0.3208, 0, 0.2305], ["Se", "4i", 0.1265, 0, 0.4283]], "relaxed_in": "r²SCAN+rVV10", "starting_structure": "a calculated one from the Open Quantum Materials Database"}, "values": {"sites": {"Cs": {"Vzz_1e21_V_per_m2": 6.05, "asymmetry": 0.1, "isotope": "133Cs", "quadrupole_coupling_size_MHz": 0.501, "highest_NQR_line_MHz": 0.107}, "Rb": {"Vzz_1e21_V_per_m2": -2.04, "asymmetry": 0.06, "Vzz_axis": "at 23° to its shortest bond (to Se)", "isotope": "87Rb", "quadrupole_coupling_size_MHz": 6.59, "highest_NQR_line_MHz": 3.3}, "Sn": {"Vzz_1e21_V_per_m2": -11.1, "asymmetry": 0.83}, "Te1": {"Vzz_1e21_V_per_m2": -48.6, "asymmetry": 0.42}, "Te2": {"Vzz_1e21_V_per_m2": 61.0, "asymmetry": 0.08}, "Se": {"Vzz_1e21_V_per_m2": 37.3, "asymmetry": 0.15}}}, "ground_state": {"method": "r²SCAN+rVV10", "program": "dft", "energy_above_hull_meV_per_atom": 30, "magnetic_order": "none"}, "notes_on_the_results": {"notes": ["Where the asymmetry is near 1, Vzz's sign and axis say little."]}, "run_times": {"this_property": ["r²SCAN+rVV10 single point with electric field gradients (12 atoms, 96 k-points): 23 s on 16 vCPUs (Intel Xeon)."]}}